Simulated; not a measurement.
{"formula": "Sc3AuO", "space_group": "I4/mcm", "property": "Mössbauer parameters", "of": {"nucleus": "197Au"}, "method": {"name": "r²SCAN", "program": "dft", "known_error": "Those of linear gold(I) were 11 to 38% too small, and those of square-planar gold(III) up to 1.9 mm/s off, most of all where the measured one is near zero."}, "notes": ["Spin–orbit coupling is left out, which can move the gradients at and beside Au. In our tests it moved some heavy elements' by next to nothing, and Bi's in Bi₂Se₃ by over half.", "The line was fitted to shifts from −1.47 to +2.45 mm/s, so one outside that range may be further off."], "structure": {"cell": {"a": 6.121, "c": 8.853}, "sites": [["Sc", "4a", 0, 0, 0.25], ["Sc", "8h", 0.1991, 0.6991, 0], ["Au", "4b", 0, 0.5, 0.25], ["O", "4c", 0, 0, 0]], "relaxed_in": "r²SCAN", "starting_structure": "a calculated one from the Open Quantum Materials Database"}, "values": {"sites": {"Au": {"isomer_shift_mm_per_s": null, "quadrupole_splitting_mm_per_s": -0.15, "Vzz_1e21_V_per_m2": -1.38, "asymmetry": 0, "Vzz_axis": "along c"}}}, "ground_state": {"method": "r²SCAN", "program": "dft", "energy_above_hull_meV_per_atom": 0, "magnetic_order": "none"}, "notes_on_the_results": {"notes": ["The parameters are for atoms at rest. Velocities are for the γ ray of 77.3 keV. The splitting has the sign of eQVzz, for the ground level's tabulated quadrupole moment Q of +547 mb (Stone, IAEA, INDC(NDS)-0833, 2021).", "At Au the isomer shift comes out as +5.40 mm/s.", "By Löwdin's projections in the DFT code, Au's d orbitals hold 9.50 electrons, and dxy + dx²−y² − (dxz + dyz)/2 − dz² is +0.02, with z along the axis of Vzz. These counts move charge from anions to cations, so they compare only between sites with like neighbours, and to about 0.03 electron. A positive imbalance makes Vzz more positive, but uneven p orbitals, which aren't counted, often outweigh it.", "The isomer shift is against a source in Pt, from the density at the nucleus by a straight line that is fitted to the measured shifts of 12 sites. It misses those by nearly a fifth of their range, so the shift isn't given as a value."]}, "run_times": {"this_property": ["r²SCAN single point with electric field gradients (10 atoms, 2,400 k-points): 70 s on 4 vCPUs (Intel Xeon).", "r²SCAN single point with electric field gradients on a coarser k-mesh as a check (10 atoms, 1,152 k-points): 24 s on 4 vCPUs (Intel Xeon).", "r²SCAN single point (10 atoms, 8×8×8 k-mesh): 23 s on 4 vCPUs (AMD EPYC).", "Together these used 7.8 vCPU-minutes."]}}